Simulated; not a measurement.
{"property": "adsorption energy", "adsorbate": "MoF6", "adsorbate_name": "molybdenum hexafluoride", "adsorbate_formula": "F6Mo", "surface": "bare TiN(100)", "series": ["Adsorption of compounds of Mo on bare TiN(100), changing the ligands", "Adsorption of the compounds MF6 on bare TiN(100), changing the central atom M", "Adsorption of MoF6 on the bare (100) faces of cubic nitrides and carbides, changing the compound", "Adsorption of MoF6 on the metals, nitrides and oxides that meet in selective deposition, changing the surface"], "definition": "The energy of the slab with one adsorbate, less those of the relaxed clean slab and the free adsorbate, so that a negative one means binding. It has no zero-point, thermal or spin–orbit term.", "method": "Plane-wave PAW DFT, with a dipole correction and Gaussian smearing of 0.2 eV, extrapolated to none. r²SCAN+rVV10 relaxed the slabs at a cutoff of 570 eV with a shifted 2×2 mesh, and their energies are single points with a Γ-centred 3×3 mesh. rev-vdW-DF2 and vdW-DF2 each relaxed the lowest structure and its references again, with no search of its own (so a looser form may be lower in it) and with the slab scaled to its own lattice, at 510 eV (570 for vdW-DF2). The free adsorbate is in a box, at Γ with 0.01 eV of smearing. The DFT code's cutoffs are the middle of a smooth edge, and its single points have its search for lower electronic states. The slab's runs have no spin, and that with the adsorbate was tested for a magnetic state.", "slab": "The slab was cut from the bulk crystal, with 4 atomic layers. The lowest 2 are held at the bulk's places. Its cell has 52 Ti and 52 N, and one adsorbate on one side, which is 0.86 per nm².", "search": "The learned potential PET-MAD with D3 and another learned potential proposed poses from 240 starts and 60 further moves. DFT took a few steps in 5 trials, and went on to relax 1. The search was for the whole molecule, and didn't look for its reactions, whose products may lie much lower. Starts were put in contact, so a barrier may lie between the gas and a structure here.", "known_errors": "Against 5 measured energies of small molecules on RuO₂, IrO₂ and TiN, r²SCAN+rVV10 failed our check. It missed them by 0.47 eV on average (41% of their mean), mostly binding too strongly. The other methods' errors in the energies were 31% in rev-vdW-DF2, 17% in vdW-DF2 and 36% in RPBE. None of those adsorbates had F or Mo. Against the RPA on its own structures, on Cu, Ru, Mo and TiN, r²SCAN+rVV10 bound molecules more strongly by 0.42 eV on average (44%, in 38 cases), and atoms and radicals by 0.45 eV (12%, in 17). rev-vdW-DF2 did so by 21% and 13%. In 70 random cases, two searches that were at least as thorough as this one differed by over 0.05 eV in five (by up to 1.2 eV, or about 50%), and in a sixth only one of them found a minimum with the molecule whole. So a lower structure is missed in a few per cent or more. In 25 cases, 1.3 to 2 times the area moved the energy by 0.02 eV on average (1%), and 0.19 at most. On ten metallic faces two more held layers moved CO's and O's energies by 0.06 eV on average (2%), and by 0.13 at most. ", "adsorption_energy_eV": {"r²SCAN+rVV10": -4.94, "rev-vdW-DF2": -4.06, "vdW-DF2": -4.23}, "agreement": "The 3 functionals agree on the sign. They span 0.88 eV, or 18% of r²SCAN+rVV10's value.", "log10_of_the_desorption_rate_per_s": {"about": "Only an estimate, which takes the binding energy for the barrier. Its prefactor of 1e16 per second is assumed, and could be off by two or three powers of ten. Each 0.1 eV of error in the energy is about another, and r²SCAN+rVV10 mostly binds too strongly, so the true rate is probably higher, and may lie outside the range. A reaction may come first.", "150 °C": {"r²SCAN+rVV10": -43, "range_over_the_functionals": [-43, -32]}, "300 °C": {"r²SCAN+rVV10": -27, "range_over_the_functionals": [-27, -20]}}, "in_r²SCAN+rVV10": {"geometry": {"about": "A bond here is a distance within 0.4 Å of the sum of two covalent radii, or 0.3 Å with H.", "binding": "4 of its F are each bonded to 1 Ti of the surface; its Mo is bonded to 1 N of the surface.", "bonds_to_the_surface": {"adsorbate F (which had bonds to 1 Mo) to surface Ti (which had 5 N among its neighbours)": {"ang": [1.99, 1.99, 2.0, 2.01], "bond_index_ICOBI": [0.39, 0.4, 0.38, 0.38]}, "adsorbate Mo (which had bonds to 6 F) to surface N (which had bonds to 5 Ti)": {"ang": [2.11], "bond_index_ICOBI": [0.53]}}, "height_of_its_lowest_F_over_the_outermost_N_and_Ti_ang": 2.01, "its_most_changed_bonds_free_and_adsorbed_ang": {"Mo–F": [[1.829, 2.108], [1.829, 2.097], [1.829, 2.062], [1.829, 2.059]]}, "largest_move_in_the_slab_but_for_H_ang": {"Ti": 0.21}, "shortest_distance_to_its_periodic_images_ang": 6.8}, "parts_of_the_energy_eV": {"straining_the_slab": 1.27, "straining_the_adsorbate": 5.06, "joining_the_two_in_those_shapes": -11.27}, "rVV10's_term_within_the_whole_eV": -0.52, "bader_charges_e": {"net_on_the_adsorbate's_atoms": -1.68, "at_its_closest_bonds_before_and_after": {"adsorbate F (which had bonds to 1 Mo)": [-0.54, -0.71], "surface Ti (which had 5 N among its neighbours)": [1.84, 1.98], "adsorbate Mo (which had bonds to 6 F)": [3.25, 2.35], "surface N (which had bonds to 5 Ti)": [-1.78, -1.74]}}, "dipole_of_the_free_adsorbate_debye": 0.0, "work_function_clean_and_covered_eV": [2.78, 5.11], "d_band_centre_of_the_clean_site_from_the_fermi_level_eV": {"Ti": 0.83}, "structure": {"about": "In Å, from the slab's nearest atom, with z along the outward normal.", "cell_ang": [[10.77, 0.0, 0.0], [0.0, 10.77, 0.0], [0.0, 0.0, 27.0]], "adsorbate": ["Mo 2.37 0.80 2.07", "F 4.37 0.33 1.98", "F 0.39 0.11 1.95", "F 2.09 0.48 3.92", "F 2.51 -1.30 1.95", "F 3.38 2.29 2.67", "F 1.16 2.47 1.99"], "nearest_atoms_of_the_slab": ["Ti 0.00 0.00 0.00", "Ti 2.57 -1.72 0.01", "Ti 4.27 0.83 0.04", "Ti 1.71 2.53 0.07", "N 2.18 0.46 0.00", "N -0.38 2.09 -0.10", "N 4.66 -1.27 -0.10", "N 3.83 2.95 -0.06", "N 1.31 4.60 -0.03", "N 6.32 1.26 -0.03", "N 0.48 -2.08 -0.04", "N -2.00 -0.41 0.00", "N 2.98 -3.72 0.00", "Ti -0.76 4.16 -0.15", "Ti 6.73 -0.82 -0.15", "Ti -2.42 1.68 -0.15", "Ti 5.06 -3.31 -0.15", "Ti -1.58 -2.49 -0.14", "Ti 0.90 -4.13 -0.14", "Ti 3.39 4.99 -0.14"]}}, "as_the_other_functionals_relaxed_it": {"rev-vdW-DF2": {"lattice_longer_by_percent": 0.1, "bond_from_its_F_to_Ti_ang": 2.01}, "vdW-DF2": {"lattice_longer_by_percent": 2.5, "bond_from_its_F_to_Ti_ang": 2.02}}, "orbital_levels_from_the_vacuum_eV": {"about": "An empty level within 1.2 eV of the vacuum is left out.", "r²SCAN+rVV10": {"free_adsorbate": {"highest_filled": -11.13, "lowest_empty": -6.26}}}, "runs_below": "They are those on the slab with its adsorbate, and any that ran out of memory. The references' had like inputs, and are left out with their warnings. The first steps were stopped after six on purpose, which the DFT code can call a failure.", "run_times": ["relaxations with a learned potential, and not DFT, 2 runs (111 atoms): 2 to 31 s each on one shared H100.", "anneals by molecular dynamics, and relaxations with a learned potential, and not DFT (111 atoms): 55 s on one shared H100.", "search for poses with the learned potential PET-MAD-S 1.6.0 and D3 (111 atoms): 700 s on 16 vCPUs (AMD EPYC).", "r²SCAN+rVV10 first steps from several poses in the DFT code, 2 runs (111 atoms): 164 to 583 s each on 8 vCPUs (AMD EPYC).", "r²SCAN+rVV10 single point (111 atoms): 1,075 s on 16 vCPUs (AMD EPYC).", "run in the DFT code that needed more memory: 362 s on 8 vCPUs (AMD EPYC).", "rev-vdW-DF2 relaxation (111 atoms): 132 s on 8 vCPUs (AMD EPYC).", "rev-vdW-DF2 single point (111 atoms): 52 s on 16 vCPUs (AMD EPYC).", "vdW-DF2 relaxation (111 atoms): 212 s on 8 vCPUs (AMD EPYC).", "vdW-DF2 single point (111 atoms): 82 s on 16 vCPUs (AMD EPYC)."]}